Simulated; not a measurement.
{"formula": "Sr2MgN2", "space_group": "Ibam", "property": "spin–orbit splittings at the band edges", "method": {"name": "r²SCAN with spin–orbit coupling", "program": "dft", "known_error": "In our tests on 11 semiconductors with no atom heavier than tellurium, r²SCAN's split-off energies were typically 5% under the measured ones (in Carrier and Wei, arXiv:cond-mat/0403409), while its gaps are usually too narrow, and its spin splittings have had only one test against measurement (Sakano et al., arXiv:1205.3005)."}, "notes": ["The bands, and so the gap, were made self-consistent with spin–orbit coupling, with no atom moved.", "The crystal has an inversion, which with time reversal keeps every level twofold, so no band's spins are split.", "Coordinates of k are in the reciprocal axes of the conventional cell.", "The remaining notes are on the crystal's structure and ground state.", "The gap in r²SCAN is typically 20 to 30% too narrow, by our tests."], "values": {"r²SCAN_gap_without_the_coupling_eV": 1.4, "r²SCAN_gap_with_the_coupling_eV": 1.4, "valence_top_at": "zone-boundary point k = (0, 1, 0)", "conduction_bottom_at": "zone-boundary point k = (0, 1, 0)", "valence_spin_splitting_meV": 0, "valence_spin_splitting_coefficient_α_eV_Å": 0, "conduction_spin_splitting_meV": 0, "conduction_spin_splitting_coefficient_α_eV_Å": 0}, "structure": {"cell": {"a": 6.058, "b": 10.223, "c": 5.507}, "sites": [["Sr", "8j", 0.1418, 0.35, 0], ["Mg", "4a", 0, 0, 0.25], ["N", "8j", 0.2138, 0.1029, 0]], "relaxed_in": "r²SCAN", "starting_structure": "a calculated one from the Alexandria database"}, "ground_state": {"method": "r²SCAN", "program": "dft", "energy_above_hull_meV_per_atom": 70, "magnetic_order": "none"}, "notes_on_the_results": {"notes": ["Without the coupling, neither edge is a threefold level that lies clear of the other bands, so no split-off energy is given."]}, "run_times": {"this_property": ["r²SCAN+SOC single point with band energies (10 atoms, 72 k-points, with a search for the band edges over many further k-points): 9 s on 16 vCPUs (AMD EPYC)."]}}